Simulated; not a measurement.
{"material": "amorphous Cu₇₄Ti₂₆", "nominal_atomic_percent": {"Cu": 74.0, "Ti": 26.0}, "how_its_cells_were_made": "The learned potential PET-MAD-S 1.6 cooled 6 melts of about 100 atoms (starting temperature 1400 to 1600 K) at 11 to 35 K/ps, with its pressure corrected to DFT's, to 45% of their starting temperature, and then to 300 K in a few ps. VASP, in r²SCAN at one k-point, without spin, then relaxed each glass's atoms and volume at 0 K. So fast a quench leaves more disorder than a real glass has, and the composition may really crystallise or unmix.", "cell": "Number 1 of 6. One cell's values scatter about the glass's.", "atoms_in_the_cell": {"Cu": 74, "Ti": 26}, "structure": {"method": "A learned potential's quench, relaxed in r²SCAN by VASP.", "cubic_cell_side_angstrom": 10.937, "positions_angstrom": {"Cu": [[1.37, 10.02, 1.96], [0.45, 8.43, 8.9], [9.55, 1.54, 3.71], [5.2, 2.21, 0.21], [3.86, 4.14, 0.93], [4.41, 6.83, 0.3], [3.58, 9.12, 1.16], [3.17, 2.98, 9.79], [10.24, 4.29, 0.38], [2.23, 7.25, 9.98], [10.89, 3.76, 2.71], [8.36, 0.74, 8.42], [1.99, 9.72, 10.39], [9.13, 7.71, 5.35], [6.65, 0.47, 10.45], [3.84, 5.82, 6.91], [1.54, 7.75, 1.22], [2.42, 3.94, 7.31], [9.04, 8.67, 9.14], [4.75, 4.85, 3.14], [0.28, 9.98, 4.18], [9.99, 6.95, 7.57], [1.94, 0.99, 9.23], [3.44, 10.86, 3.3], [6.58, 10.09, 6.16], [6.07, 1.35, 8.02], [6.64, 2.68, 3.98], [7.5, 9.8, 1.98], [1.79, 5.37, 0.64], [9.69, 4.75, 8.87], [7.63, 7.66, 7.28], [6.86, 3.3, 6.39], [4.19, 8.49, 9.39], [3.45, 1.7, 7.55], [6.13, 0.01, 3.77], [2.76, 2.45, 5.07], [9.21, 5.92, 1.88], [8.53, 3.7, 2.48], [0.89, 6.01, 2.79], [7.91, 7.55, 3.11], [9.89, 10.66, 2.14], [0.33, 9.09, 6.49], [2.37, 9.54, 8.01], [8.08, 5.39, 10.71], [7.84, 1.16, 5.66], [5.71, 4.55, 10.39], [10.63, 9.12, 0.21], [5.24, 10.91, 1.48], [3.59, 5.44, 9.36], [0.96, 2.03, 7.2], [10.39, 0.61, 5.84], [8.82, 3.41, 4.88], [2.36, 3.81, 2.87], [0.39, 3.04, 5.02], [0.51, 0.56, 0.21], [6.65, 7.92, 5.08], [8.56, 5.28, 6.53], [1.37, 2.94, 0.7], [6.36, 3.78, 1.68], [2.71, 8.06, 6.05], [4.47, 10.43, 7.31], [4.71, 3.99, 5.37], [7.34, 4.44, 8.5], [4.47, 9.46, 5.0], [0.09, 4.73, 6.74], [1.18, 4.61, 9.4], [4.5, 6.77, 4.71], [6.45, 6.23, 1.51], [5.87, 8.95, 0.14], [8.89, 9.8, 6.9], [0.62, 7.27, 5.01], [9.88, 2.03, 1.25], [6.19, 5.74, 6.64], [3.31, 6.45, 2.4]], "Ti": [[7.04, 5.35, 4.15], [4.28, 0.11, 9.7], [5.06, 1.33, 5.62], [2.3, 5.29, 4.9], [6.71, 9.58, 8.7], [10.54, 6.65, 10.52], [8.54, 9.99, 4.28], [9.32, 2.71, 7.21], [2.96, 0.95, 0.89], [6.35, 6.8, 9.38], [8.15, 7.97, 0.5], [2.44, 8.41, 3.61], [5.43, 8.39, 2.78], [7.47, 1.36, 1.92], [8.99, 0.02, 10.7], [4.4, 2.29, 2.85], [1.56, 6.57, 7.63], [7.86, 2.76, 10.37], [4.96, 3.75, 8.01], [9.99, 5.5, 4.4], [10.67, 2.43, 9.61], [10.3, 8.11, 2.61], [10.82, 10.84, 8.38], [5.02, 7.99, 7.08], [1.15, 1.39, 3.02], [2.23, 10.85, 5.76]]}}, "density": {"method": "The volume that VASP's r²SCAN gave after the learned potential's quench.", "known_error": "Against 31 measured amorphous metals it was 3% high on average, and its root-mean-square error in a change was 9%.", "g_per_cm3": 7.55}, "resistivity": {"method": "Calculated by the Kubo–Greenwood formula, in r²SCAN without spin, by our plane-wave PAW DFT code, at 500 eV on a shifted 3×3×3 mesh. The formula's delta function is broadened to a half-width of 0.1 eV at 1/e of its height. The conductivity is averaged over the axes. The structure is VASP's relaxed one, with no thermal motion, so the temperature enters only by the Fermi function. Spin–orbit coupling, localisation beyond the cell, and a real sample's impurities, voids and surfaces are left out.", "known_error": "It narrowly missed our bar on 93 measured amorphous metals with under 40% of Mn, Fe and Co. It was about 10% low on average, and the root-mean-square error of the logarithm was 26% (32% among films), against 53% for one constant. By a split made afterwards, the 71 that are based on transition metals give 21% against 28%, with 83% of clearly different pairs in the right order, where our bar is 85%. All ten that measure over 300 µΩ cm came out at 0.4 to 0.7 of that. Only one of the 93 held nitrogen, and none was a boride or phosphide of an early transition metal.", "at_300_k_microohm_cm": 168.0, "at_other_broadenings_microohm_cm": {"0.05 eV": 173.0, "0.2 eV": 163.0, "0.4 eV": 159.0}, "notes_on_the_results": {"cautions": ["Among the checked alloys that were calculated at 100 to 200 µΩ cm, one constant did as well as this method (22%), so a small difference from another such alloy may not be real."]}}, "density_of_states": {"method": "Our sums over the same levels, in r²SCAN without spin, by our plane-wave PAW DFT code, each broadened by exp(−x²/s²) with s = 0.15 eV, and counting both spins.", "known_error": "It wasn't checked against measurements. A measured Sommerfeld coefficient is larger than the bare one, by the electrons' coupling to vibrations and spins.", "at_the_fermi_level_per_ev_and_atom": 0.71}, "run_times": ["r²SCAN ground state and Kubo–Greenwood sums in our DFT code (100 atoms): 268 s on 16 vCPUs (AMD EPYC)."]}